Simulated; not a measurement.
{"formula": "BaV2O5(SeO3)", "space_group": "Pnma", "property": "a calculation that gave no result", "of": "a U for most anions' p and metals' d shells, and the gap", "method": {"name": "ACBN0, starting from the crystal as relaxed in r²SCAN", "program": "Octopus 16.4", "in_general": "ACBN0 gives most anions' p shells and most metals' filled or filling d shells a U, from their Hartree–Fock energy, self-consistently in PBEsol without spin–orbit coupling. Its orbitals aren't orthogonalised, which can change gaps by 1 eV. A magnet starts from its ground state's order, and its orbitals' states aren't searched. On 67 crystals, four magnetic, our tests missed measured gaps by 0.5 eV on average, and by up to 2.4. Our own scripts read the gaps from them."}, "notes": ["Its times may leave out other runs that it had begun."], "structure": {"cell": {"a": 14.051, "b": 5.366, "c": 9.02}, "sites": [["Ba", "4c", 0.0784, 0.25, 0.199], ["V", "4c", 0.2868, 0.25, 0.4404], ["V", "4c", 0.3391, 0.25, 0.0313], ["Se", "4c", 0.1021, 0.25, 0.7798], ["O", "4c", 0.2754, 0.25, 0.1878], ["O", "4c", 0.3043, 0.25, 0.614], ["O", "4c", 0.451, 0.25, 0.079], ["O", "4c", 0.4851, 0.25, 0.7373], ["O", "8d", 0.112, 0.0041, 0.9061], ["O", "8d", 0.1932, 0.0133, 0.4226]], "relaxed_in": "r²SCAN", "starting_structure": "a measured one from the Crystallography Open Database"}, "notes_on_the_results": {"notes": ["The calculation was stopped at our limit on time or memory, which doesn't show that ACBN0 fails here."]}, "run_times": {"this_calculation": ["Octopus, PBEsol ACBN0 self-consistent DFT+U ground state, unfinished (48 atoms, 16 k-points, 32×54×84 real-space grid): 18 min on 32 vCPUs (Intel Xeon)."]}}